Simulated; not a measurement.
{"formula": "In2AlF5", "space_group": "C2/c", "property": "band gap under pressure", "method": {"name": "r²SCAN+rVV10, from cells of slightly less and more volume with the shape and atoms relaxed, at 0 K", "program": "dft", "known_error": "In our tests of r²SCAN on nine mostly stiff crystals without moments, the gap's dE/d ln V was on average 1.0 eV from the measured one and its dE/dP 7 meV per GPa, though a soft crystal's error per GPa can be many times that."}, "notes": ["Its molecules, chains or layers are only weakly bound to one another, so the modulus, and any slope per GPa, is rough.", "The remaining notes are on the crystal's structure and ground state.", "The gap of a halide in r²SCAN+rVV10 is typically 25 to 35% too narrow, by our tests."], "values": {"gap_slope_with_pressure_meV_per_GPa": -195, "gap_slope_with_log_volume_eV": 4.7, "least_direct_gap_slope_with_log_volume_eV": 3.68, "hydrostatic_bulk_modulus_GPa": 24.1}, "structure": {"cell": {"a": 13.664, "b": 4.985, "c": 7.039, "beta": 94.39}, "sites": [["In", "8f", 0.1706, 0.4692, 0.3216], ["Al", "4a", 0, 0, 0], ["F", "4e", 0, 0.1287, 0.25], ["F", "8f", 0.0632, 0.2993, 0.5812], ["F", "8f", 0.1155, 0.1574, 0.9757]], "relaxed_in": "r²SCAN+rVV10", "starting_structure": "a calculated one from the Alexandria database"}, "ground_state": {"method": "r²SCAN+rVV10", "program": "dft", "energy_above_hull_meV_per_atom": 42, "band_gap_eV": 2.14, "magnetic_order": "none"}, "notes_on_the_results": {"notes": ["With 2% less and more volume (steps of 0.02 in ln V), and the shape and atoms relaxed, the pressure changes by +0.53 and −0.43 GPa, which is a bulk modulus of 24.1 GPa. Each 1% of volume changes a by 0.62%, b by 0.26% and c by 0.12%, and the angles too.", "The r²SCAN+rVV10 gap changes by −91 meV when squeezed and by +97 meV when stretched, so dE/d ln V is 4.70 eV and dE/dP is −194.5 meV per GPa.", "The least direct gap changes by −75 meV when squeezed and by +72 meV when stretched, so its dE/d ln V is 3.68 eV and its dE/dP is −152.4 meV per GPa."]}, "run_times": {"this_property": ["r²SCAN+rVV10 relaxation in a fixed cell, 7 runs (16 atoms, 162 k-points): from 8 s (1 step) to 23 s (5 steps) on 16 vCPUs (AMD EPYC), summing to 1.8 min.", "r²SCAN+rVV10 single point with band energies, 3 runs (16 atoms, 50 k-points, bands at 47 k-points): 6 to 7 s each on 16 vCPUs (AMD EPYC), summing to 20 s.", "Together these used 34 vCPU-minutes."]}}